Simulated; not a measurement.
{"material": "Os on Cd₂SeTe(001)", "family": "semiconductors under one contact", "design": {"semiconductor": "Cd2SeTe", "face": "(001)", "contact": "Os"}, "name": "Os on Cd₂SeTe(001)", "semiconductor": "Cd2SeTe", "semiconductor_face": "(001)", "contact": "Os", "contact_structure": "hcp", "contact_space_group": "P6_3/mmc", "spin": "none, so any magnetic order is left out", "terminating_element": null, "segregated_element": null, "method": "Periodic cells of alternating semiconductor and contact, each with two interfaces and its own orientation of the contact, which takes the strain. The learned potential PET-MAD chose each cell's endings and arrangement. Our DFT code then relaxed all but the semiconductor's middle in r²SCAN (PAW, 480 eV). A barrier joins r²SCAN's Fermi level to the bulk's HSE06 band edges through the electrostatic potential in that middle, with spin–orbit coupling in the valence edge. It and the interface energy are means of the cell's two interfaces. The interface energy is against the bulk semiconductor and the strained contact, whose strain energy is the learned potential's, at the chemical potentials given, which are in the middle of any range that is left free, and against the pure element for any added atoms. That with no reservoir has each cell at the potentials that favour it least, of those that the two crystals allow with the difference between the two mixed elements held as given. A relaxation has settled once its forces are under 0.12 eV/Å and the next step promises under 0.03 eV, or once they are under 0.35 eV/Å and two steps have gained under 0.03 eV.", "check_against_measurements": {"summary": "The calculated electron barriers were compared with 84 published values, for cleanly laid metals and a few silicides on 16 semiconductors, and their difference between two semiconductors under one contact was 0.42 eV off (root mean square), or 0.38 eV without two partly finished cases. Diamond, SiC, GaN and ZnO were then set aside, as their barriers had been 0.6 to 1.2 eV off in separate checks of changing the contact, and on the other eleven it was 0.30 eV off, against 0.58 eV for predicting none, with barriers that were 0.16 eV too low on average, and nearly 0.4 eV on ZnS, ZnTe and CdTe. The difference between two contacts on one III–V crystal was worse than predicting none, and so was that between two nitrides or other such compounds on Si or Ge. On Ge, counting a later comparison, six of the seven contacts that were calculated under 0.35 eV measure 0.49 to 0.60. The ordered alloys, InAs, GaSb, AlSb, AlP, BP, BAs, BeTe, CdSe, the polar faces of CdS, compound contacts on any of these but Si and Ge, hole barriers, interface energies and the effect of changing the face are unchecked.", "properties": {"electron barrier": {"bar": "missed, with an error in a change of 0.42 eV, against a bar of 0.40 and 1.50 for predicting no change, once two partly finished cases are counted", "least_change_taken_as_resolved": "0.45 eV"}}, "failed": {"a barrier's change between two contacts on one III–V crystal": "an error in a change of 0.22 eV, against a bar of 0.40 and 0.17 for predicting no change", "a barrier's change between two nitrides or other such compounds on Si or Ge": "an error in a change of 0.36 eV, against a bar of 0.40 and 0.26 for predicting no change"}}, "notes": ["with one cell, the barrier is that of the arrangement found, and another search could give a different one", "every interface is clean and at 0 K; the search lets the outer 3 to 4 Å of each crystal mix, which for a reactive metal can take up most or all of the contact, as that may be only 11 Å thick", "the search is short and can miss the lowest arrangement, and the barriers have no image lowering or band bending", "the k-mesh is shifted to leave out the zone's centre, so states at a band's very edge aren't sampled; a negative barrier means that the Fermi level lies in the band, and its size is rough", "VASP supplied the band edges' small steps from the k-mesh to the true extrema, and the spin–orbit shift", "the two mixed elements' chemical potentials differ as the energies of formation of CdSe and CdTe do, or as nearly as the contact allows", "Cd₂SeTe is an ordered crystal, which stands for the alloy with equal parts", "a parent compound's calculated gap is 0.2 to 0.4 eV too narrow, so this crystal's is probably narrower than the real alloy's"], "caution": "Some of these results are doubtful; see the notes after them.", "electron_barrier_eV": 0.13, "hole_barrier_eV": 0.97, "hse06_band_gap_eV": 1.1, "interface_energy_J_per_m2": 1.91, "interface_energy_with_no_reservoir_J_per_m2": 2.17, "values_are": "means over the cells", "cells_without_a_result": 0, "barrier_standard_error_eV": 0.34, "barrier_standard_error_is": "from the difference between a cell's two interfaces", "chemical_potentials_against_the_elements_eV": {"Cd": -0.55, "Se": -0.95, "Te": -0.55, "Os": 0.0}, "cells": [{"contact_face": "(0001)", "contact_strains_percent": [4.0, 0.1], "area_angstrom2": 101.3, "formula": "Cd40Os120Se26Te20", "electron_barrier_eV": 0.13, "hole_barrier_eV": 0.97, "interface_energy_J_per_m2": 1.91, "rough_electron_barriers_at_the_semiconductors_upper_and_lower_faces_from_the_field_in_its_middle_eV": [0.47, -0.21], "k_mesh": [4, 4, 1], "largest_force_eV_per_angstrom": 0.108, "relaxation_settled": true, "thickest_mixed_layer_angstrom": 0.0, "contact_atoms": 120, "contact_atoms_over_3.6_angstrom_from_the_semiconductors": 90, "structure_from_the_learned_potential": {"lattice_angstrom": [[-9.0, 4.501, 0.0], [-4.5, -9.002, 0.0], [2.087, -5.51, 43.409]], "species": ["Os", "Os", "Os", "Os", "Os", "Os", "Os", "Os", "Os", "Os", "Os", "Os", "Os", "Os", "Os", "Os", "Os", "Os", "Os", "Os", "Os", "Os", "Os", "Os", "Os", "Os", "Os", "Os", "Os", "Os", "Se", "Se", "Se", "Se", "Se", "Se", "Cd", "Cd", "Cd", "Cd", "Cd", "Te", "Te", "Te", "Te", "Te", "Cd", "Cd", "Cd", "Cd", "Cd", "Se", "Se", "Se", "Se", "Se", "Cd", "Cd", "Cd", "Cd", "Cd", "Te", "Te", "Te", "Te", "Te", "Cd", "Cd", "Cd", "Cd", "Cd", "Se", "Se", "Se", "Se", "Se", "Cd", "Cd", "Cd", "Cd", "Cd", "Te", "Te", "Te", "Te", "Te", "Cd", "Cd", "Cd", "Cd", "Cd", "Se", "Se", "Se", "Se", "Se", "Cd", "Cd", "Cd", "Cd", "Cd", "Te", "Te", "Te", "Te", "Te", "Cd", "Cd", "Cd", "Cd", "Cd", "Se", "Se", "Se", "Se", "Se", "Os", "Os", "Os", "Os", "Os", "Os", "Os", "Os", "Os", "Os", "Os", "Os", "Os", "Os", "Os", "Os", "Os", "Os", "Os", "Os", "Os", "Os", "Os", "Os", "Os", "Os", "Os", "Os", "Os", "Os", "Os", "Os", "Os", "Os", "Os", "Os", "Os", "Os", "Os", "Os", "Os", "Os", "Os", "Os", "Os", "Os", "Os", "Os", "Os", "Os", "Os", "Os", "Os", "Os", "Os", "Os", "Os", "Os", "Os", "Os", "Os", "Os", "Os", "Os", "Os", "Os", "Os", "Os", "Os", "Os", "Os", "Os", "Os", "Os", "Os", "Os", "Os", "Os", "Os", "Os", "Os", "Os", "Os", "Os", "Os", "Os", "Os", "Os", "Os", "Os"], "cartesian_positions_angstrom": [[-7.836, -4.185, -18.037], [-1.825, 0.317, -18.015], [-9.347, 0.309, -18.013], [-10.532, -5.087, -18.016], [-4.531, -0.595, -18.012], [-2.445, -2.383, -18.014], [-9.962, -2.385, -18.014], [-6.65, 1.189, -18.01], [-3.036, -5.095, -18.004], [-8.446, -6.887, -18.003], [-7.24, -1.474, -17.992], [-5.149, -3.301, -17.994], [-8.748, 3.012, -17.986], [-5.745, -5.984, -17.983], [-12.638, -3.311, -17.984], [-8.364, -2.678, -15.973], [-7.108, 2.759, -15.968], [-5.619, -1.726, -15.945], [-8.928, -5.328, -15.944], [-9.872, 1.814, -15.935], [-4.124, -6.232, -15.93], [-6.847, -7.186, -15.926], [-5.084, 0.883, -15.933], [-2.92, -0.853, -15.924], [-3.577, -3.606, -15.92], [-11.05, -3.608, -15.903], [-10.455, -0.891, -15.9], [-6.213, -4.479, -15.837], [-7.698, 0.014, -15.828], [-0.2, -0.008, -15.817], [-9.407, 0.361, -14.027], [-7.866, -4.014, -13.999], [-1.832, 0.377, -13.974], [-4.619, -4.805, -13.964], [-12.02, -4.917, -13.935], [-6.114, -0.301, -13.914], [-8.681, -6.835, -13.619], [-3.202, -2.199, -13.503], [-11.246, -2.156, -13.328], [-6.822, -2.235, -11.909], [-6.913, 2.413, -11.593], [-4.44, -6.845, -11.229], [-9.37, -2.178, -10.984], [-9.489, 2.279, -10.921], [-4.282, -2.307, -10.914], [-8.794, -6.716, -10.872], [-4.48, -8.897, -9.353], [-4.428, -4.797, -9.389], [-9.099, 0.073, -9.232], [-4.454, -0.047, -9.194], [-8.992, -4.338, -9.194], [-11.262, -4.516, -7.81], [-11.316, -0.011, -7.76], [-6.693, -4.489, -7.869], [-6.776, -0.004, -7.864], [-2.213, 0.019, -7.79], [-6.75, 2.25, -6.324], [-11.251, -2.25, -6.324], [-6.75, -6.751, -6.324], [-6.75, -2.25, -6.324], [-2.25, -2.25, -6.324], [-4.5, 2.25, -4.631], [-9.0, -2.25, -4.631], [-4.5, -6.751, -4.631], [-4.5, -2.25, -4.631], [-9.0, 2.25, -4.631], [-9.0, -4.501, -2.94], [-9.0, 0.0, -2.94], [-4.5, -4.501, -2.94], [-4.5, 0.0, -2.94], [0.0, 0.0, -2.94], [-11.251, -4.501, -1.47], [-11.251, 0.0, -1.47], [-6.75, -4.501, -1.47], [-6.75, 0.0, -1.47], [-2.25, 0.0, -1.47], [-6.75, 2.25, 0.0], [-11.251, -2.25, 0.0], [-6.75, -6.751, 0.0], [-6.75, -2.25, 0.0], [-2.25, -2.25, 0.0], [-4.5, 2.25, 1.693], [-9.0, -2.25, 1.693], [-4.5, -6.751, 1.693], [-4.5, -2.25, 1.693], [-9.0, 2.25, 1.693], [-9.0, -4.501, 3.384], [-9.0, 0.0, 3.384], [-4.5, -4.501, 3.384], [-4.5, 0.0, 3.384], [0.0, 0.0, 3.384], [-11.251, -4.501, 4.854], [-11.251, 0.0, 4.854], [-6.75, -4.501, 4.854], [-6.75, 0.0, 4.854], [-2.25, 0.0, 4.854], [-6.75, 2.25, 6.324], [-11.251, -2.25, 6.324], [-6.75, -6.751, 6.324], [-6.75, -2.25, 6.324], [-2.25, -2.25, 6.324], [-4.484, 2.308, 8.01], [-9.0, -2.233, 8.017], [-4.471, -6.81, 8.022], [-4.532, -2.272, 8.048], [-9.022, 2.222, 8.054], [-4.414, -4.583, 9.866], [-4.439, 0.028, 9.851], [-9.599, 0.081, 9.921], [-8.577, -4.487, 9.929], [-8.981, 4.435, 9.952], [-11.04, -3.072, 10.619], [-6.72, -6.77, 10.619], [-7.102, -1.271, 10.675], [-6.606, 1.954, 10.67], [-2.338, -1.908, 10.695], [-6.034, 0.19, 12.424], [-8.751, -0.73, 12.517], [-7.233, -5.207, 12.53], [-9.428, -3.439, 12.536], [-1.838, -3.46, 12.538], [-3.313, 1.119, 12.546], [-11.417, -1.59, 12.552], [-12.049, -4.279, 12.558], [-1.224, -0.715, 12.554], [-3.934, -1.635, 12.559], [-5.215, -7.016, 12.569], [-4.559, -4.318, 12.586], [-8.14, 2.019, 12.579], [-9.966, -6.104, 12.595], [-6.584, -2.586, 12.597], [-4.475, -0.096, 14.619], [-9.854, -1.892, 14.624], [-8.339, -6.389, 14.632], [-9.258, 0.793, 14.63], [-12.548, -2.786, 14.635], [-7.136, -0.995, 14.63], [-1.751, 0.797, 14.64], [-5.662, -5.496, 14.647], [-6.557, 1.685, 14.64], [-7.771, -3.701, 14.646], [-2.356, -1.904, 14.65], [-10.455, -4.587, 14.651], [-2.95, -4.59, 14.655], [-8.664, 3.51, 14.658], [-5.035, -2.794, 14.674], [-3.359, 1.095, 16.801], [-6.051, 0.194, 16.799], [-6.655, -2.5, 16.804], [-7.258, -5.203, 16.805], [-8.154, 1.993, 16.808], [-8.748, -0.706, 16.799], [-9.358, -3.4, 16.811], [-9.952, -6.108, 16.798], [-1.257, -0.705, 16.809], [-1.846, -3.403, 16.808], [-11.45, -1.6, 16.806], [-12.056, -4.301, 16.808], [-3.948, -1.594, 16.812], [-4.553, -4.307, 16.816], [-5.152, -7.005, 16.803], [-4.458, -0.091, 18.951], [-7.156, -0.993, 18.949], [-7.758, -3.692, 18.948], [-8.359, -6.395, 18.947], [-9.254, 0.805, 18.948], [-9.856, -1.89, 18.95], [-10.458, -4.596, 18.948], [-6.556, 1.707, 18.947], [-2.356, -1.893, 18.953], [-2.954, -4.594, 18.95], [-12.556, -2.792, 18.948], [-8.656, 3.507, 18.95], [-5.057, -2.792, 18.949], [-5.659, -5.495, 18.949], [-1.758, 0.808, 18.947], [-3.355, 1.098, 21.095], [-6.057, 0.198, 21.096], [-6.654, -2.502, 21.095], [-7.256, -5.203, 21.092], [-8.152, 1.997, 21.096], [-8.751, -0.701, 21.096], [-9.355, -3.404, 21.096], [-9.958, -6.105, 21.097], [-1.252, -0.701, 21.093], [-1.852, -3.405, 21.095], [-11.455, -1.603, 21.097], [-12.055, -4.303, 21.094], [-3.957, -1.604, 21.096], [-4.555, -4.303, 21.095], [-5.153, -7.003, 21.094], [-4.464, -0.092, 23.236], [-7.153, -0.994, 23.244], [-7.754, -3.691, 23.236], [-8.358, -6.391, 23.234], [-9.253, 0.812, 23.238], [-9.852, -1.889, 23.236], [-10.463, -4.593, 23.239], [-6.56, 1.702, 23.247], [-2.355, -1.894, 23.232], [-2.958, -4.593, 23.237], [-12.559, -2.796, 23.24], [-8.654, 3.506, 23.24], [-5.06, -2.796, 23.24], [-5.663, -5.496, 23.239], [-1.754, 0.816, 23.232]]}, "structure_relaxed_in_r2scan": {"lattice_angstrom": [[-9.0, 4.501, 0.0], [-4.5, -9.002, 0.0], [2.093, -5.526, 43.358]], "species": ["Os", "Os", "Os", "Os", "Os", "Os", "Os", "Os", "Os", "Os", "Os", "Os", "Os", "Os", "Os", "Os", "Os", "Os", "Os", "Os", "Os", "Os", "Os", "Os", "Os", "Os", "Os", "Os", "Os", "Os", "Se", "Se", "Se", "Se", "Se", "Se", "Cd", "Cd", "Cd", "Cd", "Cd", "Te", "Te", "Te", "Te", "Te", "Cd", "Cd", "Cd", "Cd", "Cd", "Se", "Se", "Se", "Se", "Se", "Cd", "Cd", "Cd", "Cd", "Cd", "Te", "Te", "Te", "Te", "Te", "Cd", "Cd", "Cd", "Cd", "Cd", "Se", "Se", "Se", "Se", "Se", "Cd", "Cd", "Cd", "Cd", "Cd", "Te", "Te", "Te", "Te", "Te", "Cd", "Cd", "Cd", "Cd", "Cd", "Se", "Se", "Se", "Se", "Se", "Cd", "Cd", "Cd", "Cd", "Cd", "Te", "Te", "Te", "Te", "Te", "Cd", "Cd", "Cd", "Cd", "Cd", "Se", "Se", "Se", "Se", "Se", "Os", "Os", "Os", "Os", "Os", "Os", "Os", "Os", "Os", "Os", "Os", "Os", "Os", "Os", "Os", "Os", "Os", "Os", "Os", "Os", "Os", "Os", "Os", "Os", "Os", "Os", "Os", "Os", "Os", "Os", "Os", "Os", "Os", "Os", "Os", "Os", "Os", "Os", "Os", "Os", "Os", "Os", "Os", "Os", "Os", "Os", "Os", "Os", "Os", "Os", "Os", "Os", "Os", "Os", "Os", "Os", "Os", "Os", "Os", "Os", "Os", "Os", "Os", "Os", "Os", "Os", "Os", "Os", "Os", "Os", "Os", "Os", "Os", "Os", "Os", "Os", "Os", "Os", "Os", "Os", "Os", "Os", "Os", "Os", "Os", "Os", "Os", "Os", "Os", "Os"], "cartesian_positions_angstrom": [[-7.841, -4.178, -18.041], [-1.832, 0.319, -18.019], [-9.353, 0.316, -18.018], [-10.52, -5.083, -18.02], [-4.515, -0.588, -18.018], [-2.431, -2.371, -18.01], [-9.95, -2.371, -18.014], [-6.66, 1.204, -18.012], [-3.022, -5.087, -18.016], [-8.435, -6.876, -18.0], [-7.267, -1.481, -17.986], [-5.163, -3.292, -18.005], [-8.763, 3.0, -17.976], [-5.765, -5.992, -17.975], [-12.652, -3.302, -17.994], [-8.366, -2.693, -15.976], [-7.106, 2.768, -15.982], [-5.624, -1.72, -15.972], [-8.915, -5.343, -15.944], [-9.872, 1.796, -15.937], [-4.126, -6.22, -15.956], [-6.851, -7.203, -15.932], [-5.088, 0.894, -15.954], [-2.905, -0.861, -15.925], [-3.588, -3.595, -15.949], [-11.059, -3.6, -15.936], [-10.435, -0.891, -15.907], [-6.212, -4.479, -15.828], [-7.712, 0.014, -15.826], [-0.201, -0.014, -15.806], [-9.417, 0.359, -13.998], [-7.883, -4.009, -13.982], [-1.837, 0.378, -13.951], [-4.599, -4.797, -13.969], [-11.987, -4.909, -13.93], [-6.093, -0.308, -13.931], [-8.65, -6.847, -13.623], [-3.181, -2.203, -13.516], [-11.285, -2.135, -13.383], [-6.836, -2.257, -11.909], [-6.916, 2.423, -11.603], [-4.462, -6.846, -11.194], [-9.381, -2.172, -10.975], [-9.481, 2.275, -10.885], [-4.296, -2.315, -10.918], [-8.795, -6.718, -10.863], [-4.476, -8.898, -9.333], [-4.426, -4.79, -9.37], [-9.082, 0.065, -9.216], [-4.454, -0.053, -9.192], [-8.984, -4.33, -9.187], [-11.25, -4.516, -7.795], [-11.306, -0.011, -7.743], [-6.689, -4.489, -7.848], [-6.764, -0.008, -7.844], [-2.214, 0.018, -7.774], [-6.75, 2.25, -6.324], [-11.251, -2.25, -6.324], [-6.75, -6.751, -6.324], [-6.75, -2.25, -6.324], [-2.25, -2.25, -6.324], [-4.5, 2.25, -4.631], [-9.0, -2.25, -4.631], [-4.5, -6.751, -4.631], [-4.5, -2.25, -4.631], [-9.0, 2.25, -4.631], [-9.0, -4.501, -2.94], [-9.0, 0.0, -2.94], [-4.5, -4.501, -2.94], [-4.5, 0.0, -2.94], [0.0, 0.0, -2.94], [-11.251, -4.501, -1.47], [-11.251, 0.0, -1.47], [-6.75, -4.501, -1.47], [-6.75, 0.0, -1.47], [-2.25, 0.0, -1.47], [-6.75, 2.25, 0.0], [-11.251, -2.25, 0.0], [-6.75, -6.751, 0.0], [-6.75, -2.25, 0.0], [-2.25, -2.25, 0.0], [-4.5, 2.25, 1.693], [-9.0, -2.25, 1.693], [-4.5, -6.751, 1.693], [-4.5, -2.25, 1.693], [-9.0, 2.25, 1.693], [-9.0, -4.501, 3.384], [-9.0, 0.0, 3.384], [-4.5, -4.501, 3.384], [-4.5, 0.0, 3.384], [0.0, 0.0, 3.384], [-11.251, -4.501, 4.854], [-11.251, 0.0, 4.854], [-6.75, -4.501, 4.854], [-6.75, 0.0, 4.854], [-2.25, 0.0, 4.854], [-6.75, 2.25, 6.324], [-11.251, -2.25, 6.324], [-6.75, -6.751, 6.324], [-6.75, -2.25, 6.324], [-2.25, -2.25, 6.324], [-4.48, 2.311, 8.003], [-8.999, -2.233, 8.007], [-4.474, -6.798, 8.023], [-4.529, -2.252, 8.02], [-9.014, 2.233, 8.04], [-4.475, -4.536, 9.884], [-4.446, 0.038, 9.88], [-9.594, 0.096, 9.952], [-8.582, -4.494, 9.963], [-8.998, 4.439, 9.984], [-11.04, -3.074, 10.639], [-6.711, -6.79, 10.647], [-7.102, -1.272, 10.653], [-6.611, 1.972, 10.669], [-2.352, -1.906, 10.661], [-6.053, 0.192, 12.433], [-8.738, -0.729, 12.55], [-7.223, -5.218, 12.572], [-9.434, -3.442, 12.579], [-1.868, -3.434, 12.574], [-3.315, 1.128, 12.602], [-11.425, -1.602, 12.603], [-12.055, -4.262, 12.604], [-1.238, -0.733, 12.579], [-3.906, -1.643, 12.588], [-5.226, -7.008, 12.62], [-4.544, -4.306, 12.593], [-8.111, 2.03, 12.617], [-9.984, -6.109, 12.63], [-6.616, -2.547, 12.624], [-4.486, -0.1, 14.632], [-9.843, -1.894, 14.656], [-8.354, -6.387, 14.665], [-9.246, 0.796, 14.638], [-12.558, -2.785, 14.677], [-7.146, -0.991, 14.654], [-1.753, 0.79, 14.67], [-5.642, -5.477, 14.67], [-6.563, 1.692, 14.674], [-7.766, -3.688, 14.666], [-2.355, -1.895, 14.676], [-10.458, -4.592, 14.681], [-2.973, -4.59, 14.687], [-8.671, 3.506, 14.688], [-5.046, -2.806, 14.685], [-3.361, 1.097, 16.803], [-6.05, 0.194, 16.792], [-6.66, -2.498, 16.796], [-7.253, -5.196, 16.787], [-8.15, 1.996, 16.819], [-8.745, -0.7, 16.797], [-9.353, -3.401, 16.804], [-9.958, -6.111, 16.796], [-1.26, -0.705, 16.802], [-1.843, -3.4, 16.788], [-11.45, -1.599, 16.793], [-12.06, -4.299, 16.803], [-3.948, -1.594, 16.802], [-4.557, -4.302, 16.814], [-5.154, -7.001, 16.797], [-4.455, -0.097, 18.942], [-7.156, -0.999, 18.956], [-7.75, -3.694, 18.948], [-8.355, -6.394, 18.946], [-9.257, 0.806, 18.94], [-9.854, -1.893, 18.95], [-10.46, -4.599, 18.947], [-6.553, 1.705, 18.954], [-2.361, -1.902, 18.953], [-2.95, -4.597, 18.946], [-12.552, -2.793, 18.95], [-8.653, 3.506, 18.955], [-5.054, -2.79, 18.946], [-5.661, -5.5, 18.955], [-1.758, 0.808, 18.949], [-3.359, 1.09, 21.08], [-6.054, 0.189, 21.066], [-6.651, -2.504, 21.074], [-7.252, -5.208, 21.065], [-8.147, 1.994, 21.078], [-8.747, -0.707, 21.065], [-9.354, -3.41, 21.076], [-9.954, -6.108, 21.076], [-1.253, -0.71, 21.061], [-1.853, -3.409, 21.077], [-11.45, -1.609, 21.076], [-12.053, -4.308, 21.076], [-3.949, -1.606, 21.079], [-4.551, -4.311, 21.072], [-5.15, -7.005, 21.074], [-4.467, -0.098, 23.226], [-7.152, -1.007, 23.236], [-7.75, -3.706, 23.203], [-8.347, -6.401, 23.215], [-9.247, 0.797, 23.205], [-9.839, -1.898, 23.216], [-10.46, -4.594, 23.224], [-6.563, 1.695, 23.232], [-2.342, -1.904, 23.218], [-2.958, -4.599, 23.222], [-12.561, -2.8, 23.22], [-8.656, 3.495, 23.226], [-5.061, -2.803, 23.218], [-5.661, -5.501, 23.222], [-1.75, 0.801, 23.198]]}}], "notes_on_the_results": {"notes": ["in cell 1 the two interfaces together are rich in the semiconductor's anions, as the search could choose among a face's endings and add atoms; a real contact with fewer to draw on could have another barrier", "at electron barriers under 0.14 eV the Fermi level is inside r²SCAN's own conduction band, whose electrons may hold the barrier up", "the search could add or remove atoms at the chemical potentials given, as if from a reservoir, and the interface energy includes what that gained; had the two crystals been their only source, with pure elements left over or the alloy's proportions shifted, the same cells would give 2.17 J/m², or less if those elements reacted in turn", "along (001) this ordered alloy is a stack of pure planes, and the search tried only three of each face's four endings, so which parent compound's layer meets the contact, and a surplus of up to a plane, may come from that limit or from only a slight preference"]}, "run_times": ["structure search with the learned potential PET-MAD (206 atoms): 1,247 s on 16 vCPUs (AMD EPYC).", "r²SCAN relaxation in our DFT code (206 atoms): 274 s on 60 vCPUs (AMD EPYC).", "r²SCAN single point in our DFT code (206 atoms): 2,933 s on 60 vCPUs (AMD EPYC)."]}